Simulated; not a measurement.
{"formula": "BaSrO2", "space_group": "P4/mmm", "property": "effective masses", "method": {"name": "r²SCAN without spin–orbit coupling or phonons, as the bare bands' conductivity masses, averaged over each edge's carriers at 300 K", "program": "The DFT code and BoltzTraP2 26.3.1", "known_error": "In our tests against HSE06 with spin–orbit coupling, r²SCAN's mean masses were 8% off for the electrons of 12 semiconductors and 13% off for the holes of nine, which were mostly too light."}, "notes": ["A carrier's mass is the harmonic mean over directions.", "The distance to the next band is the least at one k-point, among the states within 0.1 eV of the edge.", "Spin–orbit coupling splits a degenerate valence top, and can make the holes' density-of-states mass lighter.", "The remaining notes are on the crystal's structure and ground state.", "The gap in r²SCAN is typically 20 to 30% too narrow, by our tests."], "caution": "The crystal's structure or ground state is in some doubt; see the notes after the results.", "values": {"electron_mass_mₑ": 0.52, "electron_masses_by_direction_mₑ": {"in the ab plane": 0.48, "along c": 0.61}, "electron_density_of_states_mass_mₑ": 0.9, "effective_density_of_conduction_states_at_300_K_per_cm3": 2.2e+19, "conduction_bottom_at": "Γ", "distance_to_the_next_conduction_band_eV": 0.0, "hole_mass_mₑ": 0.98, "hole_masses_by_direction_mₑ": {"in the ab plane": 0.67, "along c": 13}, "hole_density_of_states_mass_mₑ": 3.5, "effective_density_of_valence_states_at_300_K_per_cm3": 1.6e+20, "valence_top_at": "M", "distance_to_the_next_valence_band_eV": 0.0}, "structure": {"cell": {"a": 3.8, "c": 5.368}, "sites": [["Ba", "1a", 0, 0, 0], ["Sr", "1d", 0.5, 0.5, 0.5], ["O", "1b", 0, 0, 0.5], ["O", "1c", 0.5, 0.5, 0]], "relaxed_in": "r²SCAN", "starting_structure": "a calculated one from the Materials Project"}, "ground_state": {"method": "r²SCAN", "program": "dft", "energy_above_hull_meV_per_atom": 52, "magnetic_order": "none"}, "notes_on_the_results": {"notes": ["Two bands meet at the valence top.", "The remaining notes are on the crystal's structure and ground state.", "Another structure of this formula, one from the Materials Project in space group R-3m, lies 29 meV per atom below the crystal."]}, "run_times": {"this_property": ["r²SCAN single point with band energies, 7 runs (4 atoms, 108 k-points): from 5 s (bands at 1 k-point) to 12 s (bands at 320 k-points) on 4 vCPUs (AMD EPYC), summing to 63 s.", "BoltzTraP2, band interpolation and Boltzmann transport (4 atoms, 5 bands, 822 irreducible k-points): 40 s on 4 vCPUs (Intel Xeon).", "Together these used 6.9 vCPU-minutes."]}}